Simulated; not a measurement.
{"material": "HfPtGa", "space_group": "P-62c (190)", "method": "Plane-wave PAW DFT in our DFT code, on a perfect, fully ordered crystal, which may really be disordered, or stable only at another pressure or temperature. The main method, r²SCAN, relaxed it at 0 K within its space group, and searched its primitive cell for a lower electronic or magnetic state. Its Fermi surface is in r²SCAN, PBEsol, LAK (the meta-GGA of Lebeda, Aschebrock and Kümmel), HSE06 and r²SCAN with spin–orbit coupling, all from that structure and any moments, with no further search. Spin–orbit coupling is left out unless it's named. The interpolated bands were cut into sheets at a row of energies, for a thermal mean at 295 K, and Chambers's formula was summed over the electrons' semiclassical orbits on them, without magnetic breakdown. Except in any section on phonons, the scattering isn't calculated. Every state is assumed to have either the same mean free path λ or the same relaxation time, whose size then cancels from the weak-field Hall coefficient. In r²SCAN with spin–orbit coupling the sheets are the program's coarser ones, since the run with the usual ones failed. The Hall tensors for assumed scattering in r²SCAN, PBEsol, LAK, HSE06 and r²SCAN with spin–orbit coupling, at 295 K, and any bands' parts of them, come instead from further runs, in which our own code summed the weak-field limit of Chambers's formula over the sheets' triangles, with no orbits. Those sheets were cut at the usual accuracy.", "definitions": "The Hall tensor R is that of E = (R B) × J, and is negative for electrons. Its mean is a third of its trace. The Hall density is 1/|eR|, from that mean, and counts the carriers only for a single round pocket. ρλ is the resistivity times an equal path, and its mean is that of the mean conductivity. The Hall mobility is the size of the mean R over the mean resistivity, so in an anisotropic metal it mixes directions. It's left out where the anisotropy is extreme, or puts it above the mobility for every choice of axes. The ballistic conductance is per area of the named plane. x lies along a, y in the plane of a and b, and z at right angles to both.", "tests": "Our tests, as shares of a Hall tensor's largest component (or of 0.5e-10 m³/C, if that is more), for assumed scattering: in the main method, finer meshes and sheets moved about 4,000 metals' tensors at 0 K by a median 0.3%, about one in 100 by over 10%, and the worst by 56%. Our own sum over the triangles stands in for the orbits where the usual sheets failed, where ρλ differs over tenfold between directions, or where the tensors at 0 and 295 K lie very far apart. In PBEsol, VASP with BoltzTraP2 repeated 131 cells of up to 8 atoms within a median 2.5% for equal paths and 5% for equal times, though a tenth were over about 20% off, and the worst 73%. The finer settings moved the mean transverse magnetoresistance at 100 T nm by a median 0.3% of itself and up to 20%, where it's over 0.001%. HSE06's k-mesh is twice as coarse as the others', and neither it nor the phonons' meshes were tested.", "lab_check": "Our Hall coefficients missed their lab check, which was fixed beforehand for equal paths. In 15 nonmagnetic compounds at room temperature, two of them silicides and none an aluminide, the main method's differed from the measured ones by a median 59%, with one sign wrong, and 5 of 14 elements' signs were wrong too. For equal times the compounds' differed by 57%, with no sign wrong. With the phonons' own scattering they differed by 39%, with no sign wrong, in the 14 that gave a value. Most of the measurements are of films or were read off figures, and three doubtful ones were left out. Other studies of three of our worst misses, which we looked for only afterwards, differ from those used by up to tenfold and lie nearer to ours, so these figures may overstate our errors up to twofold.", "doubts": ["Some of these results are doubtful; see the notes after them."], "with_the_phonons'_scattering": "Its phonons weren't calculated, so its stability is unchecked too.", "Hall_coefficient_at_295_K_for_assumed_scattering_1e-10_m3_C": {"r²SCAN": {"equal_mean_free_paths": {"field along a": -3.68, "field along c": -10.5, "mean": -5.94}, "equal_relaxation_times": {"field along a": -4.23, "field along c": 1.36, "mean": -2.37}}, "PBEsol": {"equal_mean_free_paths": {"field along a": -3.8, "field along c": -1.47, "mean": -3.02}, "equal_relaxation_times": {"field along a": -5.33, "field along c": 12.4, "mean": 0.571}}, "LAK": {"equal_mean_free_paths": {"field along a": -2.38, "field along c": -8.22, "mean": -4.33}, "equal_relaxation_times": {"field along a": -4.1, "field along c": 6.38, "mean": -0.608}}, "HSE06": {"equal_mean_free_paths": {"field along a": -2.77, "field along c": -31.5, "mean": -12.4}, "equal_relaxation_times": {"field along a": -6.46, "field along c": -19.4, "mean": -10.8}}, "r²SCAN with spin–orbit coupling": {"equal_mean_free_paths": {"field along a": -1.16, "field along c": 2.15, "mean": -0.056}, "equal_relaxation_times": {"field along a": -7.52, "field along c": 16.9, "mean": 0.627}}}, "its_mean_for_equal_paths": {"sign": "All 5 methods with a value have it negative, though they share that assumption.", "range_across_methods_1e-10_m3_C": 12.3, "as_percent_of_their_mean_size": 240.0, "equal_times_give_the_opposite_sign_in": ["PBEsol", "r²SCAN with spin–orbit coupling"]}, "from_that_mean": {"r²SCAN": {"sign": "as of electrons", "Hall_density_1e22_per_cm3": 1.05, "Hall_density_per_atom": 0.181, "Hall_mobility_for_each_nm_of_path_cm2_V_s": 1.51}, "LAK": {"sign": "as of electrons", "Hall_density_1e22_per_cm3": 1.44, "Hall_density_per_atom": 0.248, "Hall_mobility_for_each_nm_of_path_cm2_V_s": 1.08}, "HSE06": {"sign": "as of electrons", "Hall_density_1e22_per_cm3": 0.505, "Hall_density_per_atom": 0.0869, "Hall_mobility_for_each_nm_of_path_cm2_V_s": 2.65}}, "by_band_in_r²SCAN_for_equal_paths": {"about": "The bands near the Fermi level, upwards in energy, but for those with next to no part. Two that a screw axis sticks together on a face of the zone count as one.", "bands": [{"percent_of_the_conductivity": 0.0, "part_of_the_mean_Hall_coefficient_1e-10_m3_C": 0.028}, {"percent_of_the_conductivity": 0.6, "part_of_the_mean_Hall_coefficient_1e-10_m3_C": 2.12}, {"percent_of_the_conductivity": 45.3, "part_of_the_mean_Hall_coefficient_1e-10_m3_C": 5.83}, {"percent_of_the_conductivity": 54.2, "part_of_the_mean_Hall_coefficient_1e-10_m3_C": -13.9}]}, "magnetoresistance": {"about": "The rise of the resistivity in a field, in % and to no finer than 0.001, for equal paths. It depends only on the field times the path. A mean is over fields and currents along x, y and z. These values have no lab check.", "transverse_mean": {"r²SCAN": {"100 T nm": 1.9, "1000 T nm": 61.0}, "PBEsol": {"100 T nm": 2.1, "1000 T nm": 65.0}, "LAK": {"100 T nm": 1.9, "1000 T nm": 62.0}, "HSE06": {"100 T nm": 1.4, "1000 T nm": 52.0}, "r²SCAN with spin–orbit coupling": {"100 T nm": 2.5, "1000 T nm": 80.0}}, "longitudinal_mean": {"r²SCAN": {"100 T nm": 0.84, "1000 T nm": 22.0}, "PBEsol": {"100 T nm": 0.95, "1000 T nm": 25.0}, "LAK": {"100 T nm": 0.75, "1000 T nm": 21.0}, "HSE06": {"100 T nm": 0.62, "1000 T nm": 17.0}, "r²SCAN with spin–orbit coupling": {"100 T nm": 0.93, "1000 T nm": 21.0}}, "in_r²SCAN_at_100_T_nm": {"field along x": {"current along x": 1.2, "current along y": 2.8, "current along z": 1.7}, "field along y": {"current along x": 2.8, "current along y": 1.2, "current along z": 1.7}, "field along z": {"current along x": 1.2, "current along y": 1.2, "current along z": 0.074}}}, "Fermi_surface": {"r²SCAN": {"rho_lambda_1e-16_ohm_m2": {"along a": 84.6, "along c": 19.1, "mean": 39.5}, "mean_speed_1e5_m_s": 2.76, "ballistic_conductance_1e15_S_m2": {"(0001)": 0.303, "(10-10)": 0.115, "(11-20)": 0.12, "(10-11)": 0.216}}, "PBEsol": {"rho_lambda_1e-16_ohm_m2": {"along a": 83.9, "along c": 17.5, "mean": 37.1}, "mean_speed_1e5_m_s": 2.64, "ballistic_conductance_1e15_S_m2": {"(0001)": 0.327, "(10-10)": 0.119, "(11-20)": 0.124, "(10-11)": 0.231}}, "LAK": {"rho_lambda_1e-16_ohm_m2": {"along a": 85.7, "along c": 19.3, "mean": 39.9}, "mean_speed_1e5_m_s": 2.75, "ballistic_conductance_1e15_S_m2": {"(0001)": 0.299, "(10-10)": 0.113, "(11-20)": 0.117, "(10-11)": 0.214}}, "HSE06": {"rho_lambda_1e-16_ohm_m2": {"along a": 88.7, "along c": 23.9, "mean": 46.6}, "mean_speed_1e5_m_s": 3.04, "ballistic_conductance_1e15_S_m2": {"(0001)": 0.244, "(10-10)": 0.102, "(11-20)": 0.106, "(10-11)": 0.181}}, "r²SCAN with spin–orbit coupling": {"rho_lambda_1e-16_ohm_m2": {"along a": 100.0, "along c": 24.8, "mean": 49.7}, "mean_speed_1e5_m_s": 2.65, "ballistic_conductance_1e15_S_m2": {"(0001)": 0.233, "(10-10)": 0.093, "(11-20)": 0.0955, "(10-11)": 0.171}}}, "at_0_K": {"Hall_coefficient_1e-10_m3_C": {"r²SCAN": {"equal_mean_free_paths": {"field along a": -4.81, "field along c": -21.3, "mean": -10.3}, "equal_relaxation_times": {"field along a": -4.36, "field along c": -8.38, "mean": -5.7}}, "HSE06": {"equal_mean_free_paths": {"field along a": -5.62, "field along c": -35.8, "mean": -15.7}, "equal_relaxation_times": {"field along a": -6.61, "field along c": -19.7, "mean": -11.0}}, "r²SCAN with spin–orbit coupling": {"equal_mean_free_paths": {"field along a": 5.33, "field along c": -1.45, "mean": 3.07}, "equal_relaxation_times": {"field along a": -5.28, "field along c": 20.0, "mean": 3.14}}}, "largest_change_of_a_component_with_finer_meshes_and_sheets_in_r²SCAN": {"equal_mean_free_paths": {"1e-10_m3_C": 0.17, "percent_of_the_largest_component": 0.8}, "equal_relaxation_times": {"1e-10_m3_C": 0.055, "percent_of_the_largest_component": 0.7}}}, "copper_calculated_likewise": {"Hall_coefficient_at_295_K_1e-10_m3_C": {"with_the_phonons'_scattering": {"r²SCAN": -0.399, "PBEsol": -0.389, "RPBE": -0.477}, "equal_mean_free_paths": {"r²SCAN": -0.357, "PBEsol": -0.358, "LAK": -0.35, "HSE06": -0.375}, "equal_relaxation_times": {"r²SCAN": -0.452, "PBEsol": -0.453, "LAK": -0.444, "HSE06": -0.472}}, "transverse_magnetoresistance_at_100_T_nm_percent": {"r²SCAN": 0.027, "PBEsol": 0.027, "LAK": 0.027, "HSE06": 0.028}}, "structure_in_r²SCAN": {"conventional_cell": {"lengths_A": [7.1249, 7.1249, 7.0434], "angles_deg": [90.0, 90.0, 120.0]}, "primitive_vectors_A": [[7.1249, 0.0, 0.0], [-3.5625, 6.1704, 0.0], [0.0, 0.0, 7.0434]], "fractional_sites": [["Hf", 0.0237, 0.4088, 0.25], ["Hf", 0.5912, 0.6149, 0.25], ["Hf", 0.3851, 0.9763, 0.25], ["Hf", 0.4088, 0.0237, 0.75], ["Hf", 0.6149, 0.5912, 0.75], ["Hf", 0.9763, 0.3851, 0.75], ["Pt", 0.0, 0.0, 0.25], ["Pt", 0.0, 0.0, 0.75], ["Pt", 0.3333, 0.6667, 0.5332], ["Pt", 0.3333, 0.6667, 0.9668], ["Pt", 0.6667, 0.3333, 0.4668], ["Pt", 0.6667, 0.3333, 0.0332], ["Ga", 0.7323, 0.0, 0.0], ["Ga", 0.0, 0.7323, 0.0], ["Ga", 0.2677, 0.2677, 0.0], ["Ga", 0.7323, 0.0, 0.5], ["Ga", 0.0, 0.7323, 0.5], ["Ga", 0.2677, 0.2677, 0.5]]}, "notes_on_the_results": {"doubts": ["For a field along at least one axis, the Hall coefficient's sign depends on the scattering.", "In r²SCAN its ρλ differs 4.4-fold between directions, so a polycrystal's Hall coefficient can lie far from this mean.", "In r²SCAN with spin–orbit coupling the Hall tensor's terms change sharply with energy, which our row of energies may not resolve, so at 295 K it may be 10% off or more."]}, "run_times": ["r²SCAN relaxation of the crystal, with a search for lower electronic states, in our DFT code (18 atoms): 545 s on 32 vCPUs (Intel Xeon).", "r²SCAN Fermi sheets at 295 K, with their orbits in a magnetic field, in our DFT code (18 atoms): 380 s on 16 vCPUs (AMD EPYC).", "r²SCAN Fermi sheets at 0 K, with their orbits in a magnetic field, in our DFT code, 2 runs (18 atoms): 174 to 219 s each on 16 vCPUs (AMD EPYC 9755, Intel Xeon).", "PBEsol Fermi sheets at 295 K, with their orbits in a magnetic field, in our DFT code (18 atoms): 268 s on 16 vCPUs (AMD EPYC).", "LAK Fermi sheets at 295 K, with their orbits in a magnetic field, in our DFT code (18 atoms): 428 s on 16 vCPUs (Intel Xeon).", "HSE06 Fermi sheets at 295 K, with their orbits in a magnetic field, in our DFT code (18 atoms): 402 s on 16 vCPUs (Intel Xeon).", "HSE06 Fermi sheets at 0 K, with their orbits in a magnetic field, in our DFT code (18 atoms): 337 s on 16 vCPUs (Intel Xeon).", "r²SCAN with spin–orbit coupling Fermi sheets at 295 K, with their orbits in a magnetic field, in our DFT code, in which at least one calculation stopped for want of memory: 1,490 s on 16 vCPUs (Intel Xeon).", "r²SCAN with spin–orbit coupling Fermi sheets at 295 K, with their orbits in a magnetic field, in our DFT code (18 atoms): 370 s on 16 vCPUs (AMD EPYC 9755).", "r²SCAN with spin–orbit coupling Fermi sheets at 0 K, with their orbits in a magnetic field, in our DFT code (18 atoms): 486 s on 16 vCPUs (Intel Xeon).", "r²SCAN Fermi sheets at 295 K, for the sum over their triangles, in our DFT code (18 atoms): 241 s on 16 vCPUs (AMD EPYC).", "PBEsol Fermi sheets at 295 K, for the sum over their triangles, in our DFT code (18 atoms): 241 s on 16 vCPUs (AMD EPYC).", "LAK Fermi sheets at 295 K, for the sum over their triangles, in our DFT code (18 atoms): 484 s on 16 vCPUs (Intel Xeon).", "HSE06 Fermi sheets at 295 K, for the sum over their triangles, in our DFT code (18 atoms): 457 s on 16 vCPUs (AMD EPYC).", "r²SCAN with spin–orbit coupling Fermi sheets at 295 K, for the sum over their triangles, in our DFT code, in which at least one calculation stopped for want of memory (18 atoms): 481 s on 16 vCPUs (AMD EPYC).", "r²SCAN with spin–orbit coupling Fermi sheets at 295 K, for the sum over their triangles, in our DFT code (18 atoms): 2,619 s on 32 vCPUs (Intel Xeon)."]}